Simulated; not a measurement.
{"formula": "K3NaV2O7", "space_group": "C2/m", "property": "orbital make-up of the electronic states", "method": {"name": "r²SCAN, with Löwdin's projections of the states", "program": "our DFT code", "known_error": "In our tests on 61 crystals, our DFT code and VASP agreed within 0.05 eV on a centre and 1 point on a share nine times in ten, but another choice of orbitals often changes a share by 10 to 60% of itself, and typically moves a centre by 0.1 eV, or by 0.3 for an early metal's d and 0.7 for a metal's p."}, "notes": ["Our DFT code projects the states on free atoms' orbitals, made orthogonal by Löwdin's method, and our own script averages over energy, so counts and shares are approximate.", "A shell's centre is the mean energy of the middle 80% of its filled states, over all its element's atoms, and its marks are the means around their 10% and 90% points. Its count includes its share of the bonds, so a formally empty shell has one too.", "What a shell has below the lowest energy that is counted, as in the 2s bands of N, O and F, is left out, so its count can be short.", "Energies are from the valence-band top, and states are counted down to −12 eV, or −17 for K 3p. A shell may have gaps between its marks, so its centre is a mean and needn't be a level. Weight in a distant band can pull a mark far out, and the centre too.", "The shares of the highest filled and the lowest empty state are means over any states that are degenerate with them. Those within 0.3 eV can differ, since a flatter band nearby can outweigh that state.", "The rest of the states lies in shells that aren't named, such as most elements' outer s, or in no orbital, as between the atoms. Most metals' empty p shells aren't projected on, so their neighbours' counts and shares take in part of that weight.", "The remaining notes are on the crystal's structure and ground state.", "In a chromate or an alkali metal's vanadate, the gap in r²SCAN can be too wide, as four were by 15 to 23% in our tests."], "values": {"filled_shells": {"K 3p": {"electrons_per_atom": 6.0, "centre_eV": -11.39, "lower_mark_eV": -11.5, "upper_mark_eV": -11.3}, "V 3d": {"electrons_per_atom": 3.0, "centre_eV": -2.71, "lower_mark_eV": -3.7, "upper_mark_eV": -2.0}, "O 2p": {"electrons_per_atom": 4.9, "centre_eV": -1.66, "lower_mark_eV": -3.2, "upper_mark_eV": -0.3}}, "shares_within_0.3_eV_of_the_valence_band_top_percent": {"O 2p": 98, "the rest": 1}, "shares_within_0.3_eV_of_the_conduction_band_bottom_percent": {"V 3d": 68, "O 2p": 26, "the rest": 5}, "shares_of_the_highest_filled_state_percent": {"O 2p": 99, "the rest": 1}, "shares_of_the_lowest_empty_state_percent": {"V 3d": 69, "O 2p": 23, "the rest": 8}}, "structure": {"cell": {"a": 10.193, "b": 5.915, "c": 7.033, "beta": 100.38}, "sites": [["K", "2a", 0, 0, 0], ["K", "4i", 0.3219, 0, 0.2977], ["Na", "2c", 0, 0, 0.5], ["V", "4i", 0.3696, 0, 0.7866], ["O", "2b", 0, 0.5, 0], ["O", "4i", 0.2155, 0, 0.8403], ["O", "8j", 0.1058, 0.2673, 0.3396]], "relaxed_in": "r²SCAN", "starting_structure": "a calculated one, made by putting other elements into a structure from the Materials Project or the Crystallography Open Database and relaxing it with the learned potential PET-OMat"}, "ground_state": {"method": "r²SCAN", "program": "our DFT code", "energy_above_hull_meV_per_atom": 0, "magnetic_order": "none"}, "notes_on_the_results": {"notes": ["The highest energy at which K 3p holds most of the states is −11.21 eV, and the next band begins 7.05 eV above that."]}, "run_times": {"this_property": ["Our DFT code, r²SCAN single point with density of states (13 atoms, 100 k-points, 968-point k-mesh for the density of states): 16 s on 16 vCPUs (AMD EPYC)."]}}